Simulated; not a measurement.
{"formula": "Ca2Pd3Ga4Al", "space_group": "P-4m2", "property": "relaxed structure and formation energy", "method": {"name": "r²SCAN", "program": "dft", "known_error": "On alloys and other crystals with few anions or none in our tests, it missed measured formation enthalpies by 0.05 eV per atom and volumes by 1.5% on average. Its competing phases and elements may have used any of our builds. Put on one zero, their energies agreed within 0.13 meV per atom in nine of ten, but about one magnetic run in fifty ended in another state."}, "notes": ["A learned potential took the relaxation's first steps, and DFT finished it. No distortion of lower symmetry was looked for, except any that an order of spins or orbitals brings, so the crystal may be unstable against one.", "The hull is built from a list of measured and predicted phases of these elements, in the same method. Most of those were relaxed by a learned potential and then loosely by DFT, which in a few left the potential's cell as it was.", "In our tests the cohesive energies of 22 transition metals missed by 0.4 eV per atom on average, and a compound carries its elements' errors in proportion.", "The states at the Fermi level are averaged over about 0.1 eV.", "A label such as Pd1 counts that element's sites, in the structure's order.", "Our list of phases has no other structure of this formula, so none was compared."], "values": {"formation_energy_eV_per_atom": -0.681, "energy_above_hull_meV_per_atom": 71, "cohesive_energy_eV_per_atom": 3.82, "band_gap_eV": 0.0, "states_at_fermi_level_per_eV_per_atom": 0.44, "unenhanced_sommerfeld_coefficient_mJ_per_K2_per_mol_of_atoms": 1.03, "density_g_per_cm3": 6.2, "volume_Å3_per_atom": 18.89, "magnetic_order": "none", "dimensions_of_bonding": 3, "is_polar": false, "nearest_neighbours_Å": {"Pd–Ga": 2.5, "Ga–Al": 2.59, "Ca–Ga": 3.17}, "neighbours": {"Ca": "8 Ga (4 at 3.17 and 4 at 3.43 Å), 6 Pd (4 at 3.19 and 2 at 3.46 Å) and 2 Al at 3.46 Å", "Pd1": "4 Ga at 2.59 Å, 4 Al at 2.93 Å and 4 Ca at 3.46 Å [distorted cuboctahedron]", "Pd2": "5 Ga (1 at 2.50 and 4 at 2.53 Å) and 4 Ca at 3.19 Å", "Ga1 and Ga2": "4 Pd at 2.53 Å, 4 Ga at 2.93 Å and 4 Ca at 3.43 Å [distorted cuboctahedron]", "Ga3": "3 Pd (1 at 2.50 and 2 at 2.59 Å), 2 Al at 2.59 Å and 4 Ca at 3.17 Å", "Al": "4 Ga at 2.59 Å, 4 Pd at 2.93 Å and 4 Ca at 3.46 Å [distorted cuboctahedron]"}, "lowest_mixture_of_other_formulas": [{"formula": "CaGa2", "space_group": "P6_3/mmc", "share_of_atoms": 0.4, "formation_energy_eV_per_atom": -0.601, "structure_is_from": "the Materials Project"}, {"formula": "CaPd3Ga2", "space_group": "Imma", "share_of_atoms": 0.4, "formation_energy_eV_per_atom": -0.818, "structure_is_from": "our own calculations"}, {"formula": "PdAl", "space_group": "P2_13", "share_of_atoms": 0.2, "formation_energy_eV_per_atom": -0.926, "structure_is_from": "the Materials Project"}], "energy_above_that_mixture_meV_per_atom": 71}, "structure": {"cell": {"a": 4.138, "c": 11.033}, "sites": [["Ca", "2g", 0, 0.5, 0.2516], ["Pd", "1a", 0, 0, 0], ["Pd", "2g", 0, 0.5, 0.6325], ["Ga", "1c", 0.5, 0.5, 0.5], ["Ga", "1d", 0, 0, 0.5], ["Ga", "2g", 0, 0.5, 0.8594], ["Al", "1b", 0.5, 0.5, 0]], "relaxed_in": "r²SCAN", "before_relaxation": {"source": "a calculated one from the Alexandria database", "space_group": "P-4m2", "cell": {"a": 4.131, "c": 11.322}, "sites": [["Ca", "2g", 0, 0.5, 0.2511], ["Pd", "1a", 0, 0, 0], ["Pd", "2g", 0, 0.5, 0.6351], ["Ga", "1c", 0.5, 0.5, 0.5], ["Ga", "1d", 0, 0, 0.5], ["Ga", "2g", 0, 0.5, 0.8582], ["Al", "1b", 0.5, 0.5, 0]]}}, "notes_on_the_results": {"notes": ["The formation energy is relative to fcc Ca, fcc Pd (ferromagnetic in r²SCAN, unlike the real metal; the moments lower that metal by about 10 meV per Pd atom), α-Ga and fcc Al.", "No lower state came from starting with parallel or opposed spins."]}, "run_times": {"relaxation_and_ground_state": ["The learned potential PET-MAD, first guess at the structure, which DFT may not use (10 atoms): 14 s on 4 vCPUs (AMD EPYC).", "r²SCAN single point, 9 runs (10 atoms): from 13 s (216 k-points, light settings) to 31 s (196 k-points, spin-polarised, light settings) on 4 vCPUs (AMD EPYC), summing to 3.3 min.", "r²SCAN single point, 3 runs (20 atoms, spin-polarised, light settings): from 13 s (98 k-points) to 24 s (108 k-points) on 16 vCPUs (AMD EPYC), summing to 52 s.", "r²SCAN relaxation (10 atoms, 196 k-points, 5 steps): 27 s on 4 vCPUs (AMD EPYC).", "r²SCAN relaxation (10 atoms, 432 k-points, 5 steps): 16 s on 16 vCPUs (AMD EPYC).", "r²SCAN single point with band energies (10 atoms, 256 k-points, bands at 115 k-points): 11 s on 16 vCPUs (AMD EPYC).", "Together these used 37 vCPU-minutes."]}}